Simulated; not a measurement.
{"material": "amorphous Si₅₆Al₃₀B₁₄ oxide", "nominal_atomic_percent": {"Al": 10.79, "B": 5.04, "O": 64.03, "Si": 20.14}, "how_its_cells_were_made": "The learned potential PET-MAD-S 1.6 cooled 6 melts of about 101 atoms (starting temperature 4200 to 4500 K) at 120 K/ps, with its pressure corrected to DFT's, to 45% of their starting temperature, and then to 300 K in a few ps. VASP, in r²SCAN+rVV10 without spin, then relaxed each glass's atoms and volume at 0 K. Springs kept the hot anions from pairing. So fast a quench leaves more disorder than a real glass has, and the composition may really crystallise or unmix.", "cell": "Number 3 of 6. One cell's values scatter about the glass's.", "atoms_in_the_cell": {"Al": 11, "B": 5, "O": 66, "Si": 21}, "structure": {"method": "A learned potential's quench, last relaxed in r²SCAN+rVV10 by our DFT code.", "cubic_cell_side_angstrom": 11.052, "positions_angstrom": {"Al": [[2.85, 8.02, 5.18], [9.62, 9.51, 6.45], [8.58, 7.15, 0.25], [8.53, 7.23, 5.24], [8.29, 3.96, 5.03], [5.27, 4.65, 1.27], [6.84, 2.11, 9.86], [10.9, 5.48, 9.9], [1.22, 9.63, 7.22], [8.87, 1.37, 0.44], [1.79, 2.04, 10.81]], "B": [[0.39, 0.23, 4.92], [6.06, 0.33, 0.88], [10.63, 2.74, 9.39], [0.19, 7.15, 6.38], [5.94, 9.16, 2.19]], "O": [[1.3, 5.35, 10.74], [4.28, 3.1, 7.44], [0.22, 5.82, 6.27], [2.56, 2.16, 1.32], [4.73, 8.49, 10.34], [1.25, 8.86, 10.07], [3.75, 0.85, 3.36], [4.85, 0.9, 1.0], [3.03, 9.78, 0.8], [8.8, 3.97, 6.73], [7.06, 1.07, 0.27], [8.44, 2.94, 10.62], [4.89, 3.07, 2.41], [10.59, 4.1, 8.83], [5.24, 5.4, 6.78], [0.45, 9.9, 1.24], [9.12, 4.34, 1.96], [9.02, 9.6, 2.1], [4.0, 4.99, 0.18], [8.22, 10.2, 7.07], [8.68, 6.92, 1.96], [4.15, 0.9, 8.68], [11.0, 6.1, 2.85], [6.71, 3.72, 4.45], [10.76, 6.92, 8.99], [4.16, 3.89, 4.87], [1.57, 0.85, 4.84], [2.81, 10.03, 7.56], [6.36, 10.14, 1.31], [9.95, 7.69, 6.33], [0.39, 3.28, 6.49], [6.85, 4.65, 0.59], [8.85, 8.94, 4.68], [2.83, 7.24, 0.7], [6.72, 9.0, 3.3], [2.67, 2.87, 9.58], [1.31, 7.99, 6.44], [2.26, 5.11, 2.09], [0.11, 10.41, 6.0], [10.47, 0.38, 4.01], [5.82, 7.5, 8.21], [10.12, 1.99, 8.35], [7.21, 1.1, 8.53], [2.83, 9.66, 4.61], [3.92, 0.68, 5.94], [5.36, 5.39, 2.86], [6.95, 9.64, 9.34], [1.27, 4.4, 4.33], [9.26, 5.52, 10.75], [5.36, 2.93, 9.83], [2.59, 4.88, 6.65], [1.6, 0.38, 10.39], [9.33, 1.65, 2.02], [4.9, 8.34, 1.94], [5.59, 10.33, 7.29], [7.01, 7.1, 5.93], [4.33, 7.68, 5.96], [7.1, 7.39, 10.55], [7.96, 0.29, 3.79], [9.55, 10.99, 10.87], [9.8, 8.47, 10.82], [0.05, 2.52, 10.61], [9.23, 2.64, 4.47], [2.15, 6.89, 4.09], [10.72, 9.4, 8.17], [8.85, 5.67, 4.32]], "Si": [[8.38, 4.32, 0.5], [8.14, 9.77, 3.46], [4.11, 10.99, 7.38], [2.6, 5.64, 0.59], [7.01, 10.63, 8.04], [9.23, 1.34, 3.57], [1.2, 4.56, 5.92], [4.11, 4.32, 6.44], [10.88, 8.42, 9.47], [5.58, 6.99, 6.69], [5.32, 4.07, 3.77], [9.44, 5.75, 2.74], [10.1, 3.34, 7.37], [9.96, 9.84, 0.83], [1.62, 10.06, 0.1], [3.9, 8.43, 0.66], [6.15, 8.24, 9.58], [4.08, 2.51, 8.93], [1.45, 5.68, 3.33], [3.91, 1.74, 2.03], [3.06, 0.19, 4.67]]}}, "density": {"method": "The volume that VASP's r²SCAN+rVV10 gave after the learned potential's quench.", "known_error": "It was 4% from the measured density (root mean square) in 45 oxide glasses and dense films.", "g_per_cm3": 2.46}, "thermal_conductivity": {"method": "Calculated by the harmonic theory of Allen and Feldman, in r²SCAN+rVV10 without spin, by our plane-wave PAW DFT code. That relaxed the cell's atoms again at its volume, to 0.003 eV/Å, and found its force constants by perturbation theory, at 500 eV and Γ. They were interpolated to 4×4×4 wavevectors, with the long-ranged forces of the Born charges. A mode's diffusivity sums its couplings to the others by the heat flux, and we gave that sum's delta function a Gaussian's standard deviation of 1.5 meV, which is four spacings of the lower half of the modes. The modes have Bose–Einstein statistics, and the structure is frozen at every temperature. Anharmonicity, the long free paths of sound waves, any electrons' heat and a film's interfaces are left out.", "known_error": "It usually reads low, and it failed its check on films. For about 55 bulk oxide glasses at room temperature, it gave a median 0.8 of the measured value, and 0.65 to 1.1 for eight in ten. About a quarter of those were measured as diffusivities, which we multiplied by our own heat capacities. For 19 oxide and nitride films the median was 0.8 too, but that range was 0.5 to 1.6, and it predicted the changes between one laboratory's films no better than assuming none. In–Zn and In–Ga–Zn oxides read 0.45 to 0.75, and no oxide of Hf or Zr could be checked. Other temperatures are nearly unchecked, and the cold values can be much lower still, as Si₃N₄'s was at 100 K.", "at_300_k_w_per_m_k": 1.0, "along_x_y_and_z_at_300_k_w_per_m_k": [1.19, 0.846, 0.973], "by_temperature_w_per_m_k": {"100 K": 0.494, "150 K": 0.691, "200 K": 0.829, "250 K": 0.93, "300 K": 1.0, "400 K": 1.11, "500 K": 1.17, "600 K": 1.21}}, "dielectric_response": {"method": "Perturbation theory in r²SCAN+rVV10 by our DFT code, on a shifted 2×2×2 mesh, with the ions' part from the harmonic modes at Γ. One soft mode can dominate that part in a cell.", "known_error": "These weren't themselves checked against measurements. In 356 oxide cells both constants were a median 2% above those of a method in VASP, whose static constant erred by about 25% against measured oxides. That one was 1.6 to 1.8 times too high for five of nine films with much La or Zr, and only 0.4 to 0.6 of the four highest measured constants, those of Nb₂O₅, SrTa₂O₆, LaLuO₃ and a bismuth borate.", "electronic_dielectric_constant": 2.35, "static_dielectric_constant": 5.06, "mean_born_charges_e": {"Al": 2.76, "B": 2.2, "O": -1.64, "Si": 3.2}}, "run_times": ["r²SCAN+rVV10 relaxation, perturbation theory with a field and Allen–Feldman sums in our DFT code (103 atoms): 445 s on 16 vCPUs (AMD EPYC)."]}